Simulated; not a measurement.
{"formula": "AgRhO2", "space_group": "R-3m", "property": "point defect", "of": {"defect": "Er on Ag's site"}, "method": {"name": "HSE06 supercell at one k-point, with the atoms held where r²SCAN left them after a search in PBEsol, and corrected for its size, with the 4f electrons of Er held in the core, as many as Er³⁺ has", "program": "VASP 6.6.1, with our DFT code for the band gap and the permittivities, and pydefect 0.10.1 for the correction", "known_error": "This sort of defect wasn't checked systematically, but donors' levels deeper than 0.1 eV were 0.3 eV from measured ones on average, and anion vacancies' 0.5 eV; any level at which the 4f shell of Er gains or loses an electron is missing, and so is any charge that needs one."}, "notes": ["Charges from +2 to 0 were calculated, in a supercell of 72 atoms whose images lie 9.9 Å apart. There, at one mean-value k-point, away from Γ, VASP relaxed nine defect structures with PBEsol, and then, with r²SCAN, the best at each charge that the defect held. A relaxation stops, often at its first step in the second functional, once it is predicted to gain under 4 meV more in the first or 8 meV in the second, and that gain is counted. One that runs out of steps may have up to 50 meV left. The size correction (after Kumagai and Oba) uses a static permittivity of 11.8 to 12.4 by axis.", "The remaining notes are on the crystal's structure and ground state.", "r²SCAN puts Cu's and Ag's filled d levels too high, so such a compound's gap is typically 0.8 to 1.5 eV too narrow, and can close."], "caution": "Some of these results are doubtful; see the notes after them.", "structure": {"cell": {"a": 3.075, "c": 18.684}, "sites": [["Ag", "3a", 0, 0, 0], ["Rh", "3b", 0, 0, 0.5], ["O", "6c", 0, 0, 0.1126]], "relaxed_in": "r²SCAN", "starting_structure": "a calculated one from the Materials Project"}, "values": {"stable_charges": null, "transition_levels": null}, "ground_state": {"method": "r²SCAN", "program": "our DFT code", "energy_above_hull_meV_per_atom": 0, "magnetic_order": "none"}, "notes_on_the_results": {"notes": ["VASP then ran HSE06 on three of the defect's structures and on the perfect cell, with the atoms held. Those are the states that were stable in r²SCAN or might become so, and the hybrid hasn't tested any other charge. The valence-band top is the perfect cell's highest level, moved by r²SCAN's step from its k-point to the true top, and the gap of 2.1 eV is HSE06's by our DFT code.", "Its levels in HSE06 aren't settled, since not every run finished soundly.", "Counting from the valence-band top, the study from r²SCAN's energies, in the same gap, has (+2/+1) at 1.82 eV; (+1/0) not settled.", "These further numbers aren't settled. HSE06 has only a state at a charge of +2, and so no level."]}, "run_times": {"this_property": ["Our DFT code, r²SCAN single point (4 atoms, 256 k-points): 4 s on 4 vCPUs (AMD EPYC).", "Our DFT code, HSE06 single point with band energies (4 atoms, 432 k-points, bands at 4 k-points): 52 s on 16 vCPUs (AMD EPYC).", "Our DFT code, r²SCAN single point with band energies (4 atoms, 432 k-points, bands at 4 k-points): 4 s on 4 vCPUs (AMD EPYC).", "Our DFT code, r²SCAN DFPT Γ-point phonons, permittivity and Born charges with their ground state (4 atoms, 400 k-points, further k-points of its own for the field's response): 33 s on 4 vCPUs (Intel Xeon).", "pydefect, finite-size charge corrections, 9 runs: 2 to 4 s each on 4 vCPUs, summing to 27 s.", "Its runs, timed or not, include those on the perfect crystal, and the semilocal search for the defect's structures."]}}